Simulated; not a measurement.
{"material": "amorphous Zn₀.₆Si₀.₄O₁.₄ on 4H-SiC", "family": "amorphous insulators on GaN and silicon carbide", "design": {"channel": "4H-SiC", "host": "Zn", "guest": "Si", "share": 0.4, "nitrogen": 0}, "what": "one periodic stack of amorphous Zn₀.₆Si₀.₄O₁.₄ and 4H-SiC(0001), with two interfaces", "formula": "Zn30C120H24O82Si140", "method": "Quenched from the melt with the learned potential PET-MAD, and partly relaxed in r²SCAN with the channel's inner planes held. The barriers use this stack's line-up, HSE06 edges for the channel, and dielectric-dependent PBE0 edges for the vibrating glass. The channel is two mirrored halves, whose backs are capped with hydrogen and face each other across a gap.", "check_against_measurements": {"summary": "Barriers for holes were compared with 18 photoemission values from three groups, mostly of simple oxides on GaN. A change of insulator within one group's values was 0.63 eV off, against 1.03 eV for predicting no change, but among the metal oxides alone it was hardly better than predicting no change. Barriers for electrons failed the same check (1.6 eV off, no better than no change), and oxynitrides, the interface's own dipole and the other properties are unchecked.", "properties": {"barrier for holes": {"bar": "missed, with an error in a change of 0.63 eV, where 0.5 was allowed and predicting no change gives 1.03", "least_change_taken_as_resolved": "0.65 eV"}}, "failed": {"barrier for electrons": "an error in a change of 1.63 eV, against a bar of 0.50 and 1.60 for predicting no change"}}, "known_limit": "Against 12 measured cases on GaN and SiC, ten of this method's conduction edges were within about 0.8 eV, as often high as low. MgO's was about 3 eV too low, and that of an oxide of Al and Ti 1.5 eV too high. So a change in the barrier for electrons between insulators was no better than predicting none.", "caveats": ["By our own rule, a cell is partly crystallised if its cations' strongest Bragg peak is over half a perfect crystal's. Glassy ones have 0.15 to 0.4 of it, and some lie between.", "The hybrid's gaps of these glasses can miss those of real films by about 2 eV either way. Silica's is 9.9 eV against a measured 8.9 (Afanas'ev and Stesmans, 2000), and MgO's barriers on GaN are 2.3 eV for holes and 0.1 for electrons, against a measured 1.2 and 2.8 (Supardan and colleagues, 2019)."], "quench_ps": 13.8, "partly_crystallised": false, "strongest_bragg_peak_of_the_cations": 0.204, "barriers_ev": {"electrons": -0.28, "holes": 3.032}, "r2scan_gap_at_one_k_point_ev": 1.523, "largest_force_left_ev_angstrom": 0.071, "structure_from_learned_potential": {"lattice_angstrom": [[9.228, 5.328, 0.0], [-9.228, 5.328, 0.0], [0.0, 0.0, 47.413]], "sites_fractional": [["Si", 0.9997, 0.5031, 0.578], ["Si", 0.1676, 0.8348, 0.5787], ["Si", 0.001, 0.012, 0.5795], ["Si", 0.1667, 0.3367, 0.5783], ["Si", 0.3321, 0.6697, 0.5791], ["Si", 0.3336, 0.1686, 0.5788], ["Si", 0.5002, 0.5064, 0.5778], ["Si", 0.6668, 0.8386, 0.5796], ["Si", 0.5011, 0.0039, 0.5771], ["Si", 0.6674, 0.3461, 0.5782], ["Si", 0.8341, 0.6729, 0.5759], ["Si", 0.8302, 0.1715, 0.5782], ["C", 0.1656, 0.6695, 0.5646], ["C", 0.3325, 0.0017, 0.5649], ["C", 0.1683, 0.1708, 0.565], ["C", 0.3329, 0.503, 0.5655], ["C", 0.5002, 0.8366, 0.5648], ["C", 0.4986, 0.3376, 0.565], ["C", 0.6666, 0.6719, 0.5643], ["C", 0.8337, 0.0053, 0.5652], ["C", 0.6654, 0.1758, 0.5652], ["C", 0.8339, 0.5053, 0.564], ["C", 0.0021, 0.8421, 0.5663], ["C", 0.9999, 0.3362, 0.5649], ["Si", 0.1667, 0.6674, 0.5252], ["Si", 0.3329, 0.9997, 0.5251], ["Si", 0.1667, 0.1672, 0.5252], ["Si", 0.3332, 0.5005, 0.5253], ["Si", 0.5, 0.8337, 0.5253], ["Si", 0.4996, 0.3337, 0.5251], ["Si", 0.6662, 0.6677, 0.5248], ["Si", 0.8335, 0.0008, 0.5254], ["Si", 0.6665, 0.1687, 0.5251], ["Si", 0.8331, 0.5002, 0.5246], ["Si", 0.0006, 0.8355, 0.5254], ["Si", 0.0001, 0.3337, 0.5252], ["C", 0.1667, 0.5, 0.5117], ["C", 0.3333, 0.8333, 0.5117], ["C", 0.1667, 1.0, 0.5117], ["C", 0.3333, 0.3333, 0.5117], ["C", 0.5, 0.6667, 0.5117], ["C", 0.5, 0.1667, 0.5117], ["C", 0.6667, 0.5, 0.5117], ["C", 0.8333, 0.8333, 0.5117], ["C", 0.6667, 1.0, 0.5117], ["C", 0.8333, 0.3333, 0.5117], ["C", 0.0, 0.6667, 0.5117], ["C", 0.0, 0.1667, 0.5117], ["Si", 0.1667, 0.5, 0.4718], ["Si", 0.3333, 0.8333, 0.4718], ["Si", 0.1667, 1.0, 0.4718], ["Si", 0.3333, 0.3333, 0.4718], ["Si", 0.5, 0.6667, 0.4718], ["Si", 0.5, 0.1667, 0.4718], ["Si", 0.6667, 0.5, 0.4718], ["Si", 0.8333, 0.8333, 0.4718], ["Si", 0.6667, 1.0, 0.4718], ["Si", 0.8333, 0.3333, 0.4718], ["Si", 0.0, 0.6667, 0.4718], ["Si", 0.0, 0.1667, 0.4718], ["C", 0.1667, 0.6667, 0.4585], ["C", 0.3333, 0.0, 0.4585], ["C", 0.1667, 0.1667, 0.4585], ["C", 0.3333, 0.5, 0.4585], ["C", 0.5, 0.8333, 0.4585], ["C", 0.5, 0.3333, 0.4585], ["C", 0.6667, 0.6667, 0.4585], ["C", 0.8333, 0.0, 0.4585], ["C", 0.6667, 0.1667, 0.4585], ["C", 0.8333, 0.5, 0.4585], ["C", 0.0, 0.8333, 0.4585], ["C", 0.0, 0.3333, 0.4585], ["Si", 0.1667, 0.6667, 0.4187], ["Si", 0.3333, 0.0, 0.4187], ["Si", 0.1667, 0.1667, 0.4187], ["Si", 0.3333, 0.5, 0.4187], ["Si", 0.5, 0.8333, 0.4187], ["Si", 0.5, 0.3333, 0.4187], ["Si", 0.6667, 0.6667, 0.4187], ["Si", 0.8333, 0.0, 0.4187], ["Si", 0.6667, 0.1667, 0.4187], ["Si", 0.8333, 0.5, 0.4187], ["Si", 0.0, 0.8333, 0.4187], ["Si", 0.0, 0.3333, 0.4187], ["C", 1.0, 0.5, 0.4055], ["C", 0.1667, 0.8333, 0.4055], ["C", 0.0, 0.0, 0.4055], ["C", 0.1667, 0.3333, 0.4055], ["C", 0.3333, 0.6667, 0.4055], ["C", 0.3333, 0.1667, 0.4055], ["C", 0.5, 0.5, 0.4055], ["C", 0.6667, 0.8333, 0.4055], ["C", 0.5, 1.0, 0.4055], ["C", 0.6667, 0.3333, 0.4055], ["C", 0.8333, 0.6667, 0.4055], ["C", 0.8333, 0.1667, 0.4055], ["Si", 1.0, 0.5, 0.3656], ["Si", 0.1667, 0.8333, 0.3656], ["Si", 0.0, 0.0, 0.3656], ["Si", 0.1667, 0.3333, 0.3656], ["Si", 0.3333, 0.6667, 0.3656], ["Si", 0.3333, 0.1667, 0.3656], ["Si", 0.5, 0.5, 0.3656], ["Si", 0.6667, 0.8333, 0.3656], ["Si", 0.5, 1.0, 0.3656], ["Si", 0.6667, 0.3333, 0.3656], ["Si", 0.8333, 0.6667, 0.3656], ["Si", 0.8333, 0.1667, 0.3656], ["C", 0.1667, 0.6667, 0.3523], ["C", 0.3333, 0.0, 0.3523], ["C", 0.1667, 0.1667, 0.3523], ["C", 0.3333, 0.5, 0.3523], ["C", 0.5, 0.8333, 0.3523], ["C", 0.5, 0.3333, 0.3523], ["C", 0.6667, 0.6667, 0.3523], ["C", 0.8333, 0.0, 0.3523], ["C", 0.6667, 0.1667, 0.3523], ["C", 0.8333, 0.5, 0.3523], ["C", 0.0, 0.8333, 0.3523], ["C", 0.0, 0.3333, 0.3523], ["H", 0.1667, 0.6667, 0.3297], ["H", 0.3333, 0.0, 0.3297], ["H", 0.1667, 0.1667, 0.3297], ["H", 0.3333, 0.5, 0.3297], ["H", 0.5, 0.8333, 0.3297], ["H", 0.5, 0.3333, 0.3297], ["H", 0.6667, 0.6667, 0.3297], ["H", 0.8333, 0.0, 0.3297], ["H", 0.6667, 0.1667, 0.3297], ["H", 0.8333, 0.5, 0.3297], ["H", 0.0, 0.8333, 0.3297], ["H", 0.0, 0.3333, 0.3297], ["Si", 0.0016, 0.5023, 0.0004], ["Si", 0.1683, 0.8345, 0.9988], ["Si", 0.9975, 0.0004, 0.9988], ["Si", 0.1639, 0.3325, 0.0015], ["Si", 0.3327, 0.6664, 0.999], ["Si", 0.3348, 0.1689, 0.9988], ["Si", 0.5002, 0.5012, 0.0013], ["Si", 0.6633, 0.8336, 0.0015], ["Si", 0.502, 0.9976, 0.0009], ["Si", 0.6669, 0.3345, 0.9982], ["Si", 0.8292, 0.6689, 0.0003], ["Si", 0.8328, 0.1703, 0.0011], ["C", 0.1663, 0.6681, 0.013], ["C", 0.3341, 0.0018, 0.0125], ["C", 0.1661, 0.1658, 0.0125], ["C", 0.3316, 0.4985, 0.013], ["C", 0.4981, 0.8314, 0.0144], ["C", 0.5003, 0.3338, 0.0127], ["C", 0.6653, 0.6679, 0.0149], ["C", 0.8323, 0.0019, 0.0128], ["C", 0.6665, 0.1688, 0.0133], ["C", 0.8331, 0.5022, 0.012], ["C", 0.9996, 0.8345, 0.0121], ["C", 0.9995, 0.3353, 0.0146], ["Si", 0.1667, 0.6672, 0.0528], ["Si", 0.3333, 0.0004, 0.0526], ["Si", 0.1668, 0.1662, 0.0528], ["Si", 0.333, 0.5, 0.053], ["Si", 0.4994, 0.8327, 0.0535], ["Si", 0.5, 0.333, 0.0528], ["Si", 0.6664, 0.6668, 0.0538], ["Si", 0.8332, 0.0004, 0.053], ["Si", 0.6666, 0.1673, 0.0531], ["Si", 0.8332, 0.5004, 0.0526], ["Si", 0.0001, 0.8335, 0.0526], ["Si", 1.0, 0.3339, 0.0537], ["C", 0.1667, 0.5, 0.0663], ["C", 0.3333, 0.8333, 0.0663], ["C", 0.1667, 1.0, 0.0663], ["C", 0.3333, 0.3333, 0.0663], ["C", 0.5, 0.6667, 0.0663], ["C", 0.5, 0.1667, 0.0663], ["C", 0.6667, 0.5, 0.0663], ["C", 0.8333, 0.8333, 0.0663], ["C", 0.6667, 1.0, 0.0663], ["C", 0.8333, 0.3333, 0.0663], ["C", 0.0, 0.6667, 0.0663], ["C", 0.0, 0.1667, 0.0663], ["Si", 0.1667, 0.5, 0.1062], ["Si", 0.3333, 0.8333, 0.1062], ["Si", 0.1667, 1.0, 0.1062], ["Si", 0.3333, 0.3333, 0.1062], ["Si", 0.5, 0.6667, 0.1062], ["Si", 0.5, 0.1667, 0.1062], ["Si", 0.6667, 0.5, 0.1062], ["Si", 0.8333, 0.8333, 0.1062], ["Si", 0.6667, 1.0, 0.1062], ["Si", 0.8333, 0.3333, 0.1062], ["Si", 0.0, 0.6667, 0.1062], ["Si", 0.0, 0.1667, 0.1062], ["C", 0.1667, 0.6667, 0.1195], ["C", 0.3333, 0.0, 0.1195], ["C", 0.1667, 0.1667, 0.1195], ["C", 0.3333, 0.5, 0.1195], ["C", 0.5, 0.8333, 0.1195], ["C", 0.5, 0.3333, 0.1195], ["C", 0.6667, 0.6667, 0.1195], ["C", 0.8333, 0.0, 0.1195], ["C", 0.6667, 0.1667, 0.1195], ["C", 0.8333, 0.5, 0.1195], ["C", 0.0, 0.8333, 0.1195], ["C", 0.0, 0.3333, 0.1195], ["Si", 0.1667, 0.6667, 0.1593], ["Si", 0.3333, 0.0, 0.1593], ["Si", 0.1667, 0.1667, 0.1593], ["Si", 0.3333, 0.5, 0.1593], ["Si", 0.5, 0.8333, 0.1593], ["Si", 0.5, 0.3333, 0.1593], ["Si", 0.6667, 0.6667, 0.1593], ["Si", 0.8333, 0.0, 0.1593], ["Si", 0.6667, 0.1667, 0.1593], ["Si", 0.8333, 0.5, 0.1593], ["Si", 0.0, 0.8333, 0.1593], ["Si", 0.0, 0.3333, 0.1593], ["C", 1.0, 0.5, 0.1725], ["C", 0.1667, 0.8333, 0.1725], ["C", 0.0, 0.0, 0.1725], ["C", 0.1667, 0.3333, 0.1725], ["C", 0.3333, 0.6667, 0.1725], ["C", 0.3333, 0.1667, 0.1725], ["C", 0.5, 0.5, 0.1725], ["C", 0.6667, 0.8333, 0.1725], ["C", 0.5, 1.0, 0.1725], ["C", 0.6667, 0.3333, 0.1725], ["C", 0.8333, 0.6667, 0.1725], ["C", 0.8333, 0.1667, 0.1725], ["Si", 1.0, 0.5, 0.2124], ["Si", 0.1667, 0.8333, 0.2124], ["Si", 0.0, 0.0, 0.2124], ["Si", 0.1667, 0.3333, 0.2124], ["Si", 0.3333, 0.6667, 0.2124], ["Si", 0.3333, 0.1667, 0.2124], ["Si", 0.5, 0.5, 0.2124], ["Si", 0.6667, 0.8333, 0.2124], ["Si", 0.5, 1.0, 0.2124], ["Si", 0.6667, 0.3333, 0.2124], ["Si", 0.8333, 0.6667, 0.2124], ["Si", 0.8333, 0.1667, 0.2124], ["C", 0.1667, 0.6667, 0.2257], ["C", 0.3333, 0.0, 0.2257], ["C", 0.1667, 0.1667, 0.2257], ["C", 0.3333, 0.5, 0.2257], ["C", 0.5, 0.8333, 0.2257], ["C", 0.5, 0.3333, 0.2257], ["C", 0.6667, 0.6667, 0.2257], ["C", 0.8333, 0.0, 0.2257], ["C", 0.6667, 0.1667, 0.2257], ["C", 0.8333, 0.5, 0.2257], ["C", 0.0, 0.8333, 0.2257], ["C", 0.0, 0.3333, 0.2257], ["H", 0.1667, 0.6667, 0.2483], ["H", 0.3333, 0.0, 0.2483], ["H", 0.1667, 0.1667, 0.2483], ["H", 0.3333, 0.5, 0.2483], ["H", 0.5, 0.8333, 0.2483], ["H", 0.5, 0.3333, 0.2483], ["H", 0.6667, 0.6667, 0.2483], ["H", 0.8333, 0.0, 0.2483], ["H", 0.6667, 0.1667, 0.2483], ["H", 0.8333, 0.5, 0.2483], ["H", 0.0, 0.8333, 0.2483], ["H", 0.0, 0.3333, 0.2483], ["Zn", 0.1301, 0.5839, 0.8364], ["O", 0.293, 0.378, 0.7595], ["O", 0.2568, 0.4004, 0.8145], ["O", 0.7729, 0.1293, 0.6984], ["Zn", 0.1659, 0.9872, 0.6386], ["O", 0.9876, 0.8177, 0.6584], ["Si", 0.3578, 0.4477, 0.7284], ["O", 0.0437, 0.8692, 0.7522], ["O", 0.3554, 0.0517, 0.7531], ["O", 0.6604, 0.8169, 0.9667], ["Si", 0.6694, 0.6092, 0.7907], ["Zn", 0.1724, 0.0205, 0.7789], ["Zn", 0.6735, 0.5013, 0.7023], ["O", 0.8239, 0.6603, 0.6109], ["Zn", 0.5797, 0.4688, 0.91], ["O", 0.0028, 0.4822, 0.9653], ["O", 0.3246, 0.6635, 0.6127], ["O", 0.6269, 0.6616, 0.9204], ["Zn", 0.0835, 0.9797, 0.8436], ["Si", 0.3414, 0.3595, 0.7909], ["O", 0.7384, 0.4977, 0.8852], ["O", 0.2427, 0.9693, 0.8642], ["O", 0.1616, 0.326, 0.6129], ["O", 0.8183, 0.7015, 0.7044], ["O", 0.1749, 0.8384, 0.9644], ["O", 0.3762, 0.7827, 0.907], ["Zn", 0.9789, 0.3755, 0.8843], ["O", 0.9772, 0.2247, 0.8309], ["Si", 0.3339, 0.1498, 0.93], ["O", 0.0113, 0.5374, 0.8017], ["Zn", 0.1776, 0.9201, 0.7218], ["O", 0.009, 0.3022, 0.9209], ["Si", 0.8311, 0.7634, 0.6719], ["O", 0.1007, 0.8813, 0.8095], ["O", 0.441, 0.0159, 0.8025], ["Zn", 0.0689, 0.1555, 0.9356], ["O", 0.3983, 0.6177, 0.7291], ["O", 0.6716, 0.216, 0.6567], ["O", 0.7921, 0.8962, 0.6727], ["O", 0.8499, 0.1941, 0.9662], ["O", 0.4058, 0.2961, 0.9096], ["Si", 0.707, 0.3589, 0.8627], ["O", 0.6685, 0.3332, 0.9641], ["O", 0.3153, 0.1992, 0.7972], ["O", 0.6859, 0.6872, 0.8208], ["O", 0.8821, 0.9529, 0.8358], ["O", 0.9996, 0.0948, 0.7051], ["Zn", 0.8526, 0.8163, 0.7411], ["O", 0.5139, 0.0988, 0.7021], ["Si", 0.4062, 0.9491, 0.6831], ["Si", 0.9962, 0.3372, 0.9535], ["Si", 0.8271, 0.0124, 0.6992], ["O", 0.6988, 0.5969, 0.6581], ["O", 0.9461, 0.5136, 0.6654], ["Si", 0.1623, 0.1889, 0.6932], ["O", 0.8715, 0.0726, 0.7844], ["O", 0.8746, 0.7565, 0.8636], ["Zn", 0.9593, 0.5281, 0.7033], ["O", 0.7287, 0.3559, 0.708], ["Si", 0.682, 0.2081, 0.6904], ["O", 0.9434, 0.7206, 0.915], ["Si", 0.0697, 0.1941, 0.6348], ["Zn", 0.5255, 0.8699, 0.8383], ["Zn", 0.5144, 0.2216, 0.81], ["Si", 0.4067, 0.9509, 0.7701], ["Zn", 0.5909, 0.1588, 0.9447], ["O", 0.5556, 0.9621, 0.7584], ["O", 0.7994, 0.5714, 0.7862], ["Si", 0.7609, 0.7904, 0.8475], ["O", 0.3388, 0.1831, 0.964], ["Zn", 0.5703, 0.7948, 0.7444], ["O", 0.2365, 0.3574, 0.7042], ["Si", 0.8354, 0.4559, 0.8027], ["Zn", 0.5246, 0.7472, 0.9002], ["Zn", 0.7214, 0.1189, 0.7777], ["Zn", 0.0585, 0.7024, 0.7725], ["Zn", 0.2576, 0.8104, 0.8814], ["O", 0.6638, 0.3799, 0.6143], ["O", 0.518, 0.4559, 0.794], ["O", 0.9685, 0.2193, 0.6556], ["O", 0.6712, 0.843, 0.6133], ["Zn", 0.8963, 0.343, 0.6409], ["O", 0.4928, 0.4162, 0.7228], ["O", 0.2483, 0.1164, 0.7075], ["O", 0.2782, 0.784, 0.7695], ["O", 0.1748, 0.1726, 0.6588], ["Zn", 0.0139, 0.6611, 0.6371], ["O", 0.7198, 0.2935, 0.791], ["Si", 0.6553, 0.6727, 0.9543], ["O", 0.8046, 0.6768, 0.9656], ["O", 0.6726, 0.7052, 0.7647], ["Zn", 0.4971, 0.165, 0.6337], ["O", 0.0342, 0.6218, 0.8731], ["O", 0.3223, 0.7625, 0.8428], ["O", 0.6897, 0.0321, 0.8247], ["O", 0.3357, 0.1609, 0.6131], ["O", 0.5383, 0.2682, 0.8522], ["O", 0.1665, 0.8294, 0.6137], ["O", 0.513, 0.9878, 0.9671], ["O", 0.5067, 0.0082, 0.6118], ["Zn", 0.6763, 0.9981, 0.6345], ["Zn", 0.2703, 0.8973, 0.8259], ["Si", 0.6728, 0.536, 0.6252], ["O", 0.1652, 0.0636, 0.9199], ["Zn", 0.0387, 0.8657, 0.9412], ["O", 0.6317, 0.794, 0.8648], ["O", 0.5208, 0.5219, 0.9667], ["O", 0.2852, 0.837, 0.7053], ["O", 0.1852, 0.1969, 0.855], ["O", 0.045, 0.5906, 0.7373], ["Zn", 0.3458, 0.8286, 0.9449], ["Si", 0.854, 0.0714, 0.8178], ["Si", 0.1462, 0.3114, 0.8407], ["O", 0.7546, 0.9138, 0.7267], ["O", 0.3346, 0.0002, 0.6589], ["O", 0.1474, 0.4377, 0.8605], ["O", 0.8177, 0.1706, 0.612], ["O", 0.777, 0.2775, 0.8785], ["O", 0.3334, 0.6673, 0.9657], ["O", 0.4993, 0.8913, 0.6663], ["Si", 0.908, 0.6538, 0.8848], ["O", 0.0171, 0.042, 0.615], ["O", 0.7956, 0.4546, 0.8357], ["Zn", 0.4392, 0.2087, 0.7253], ["O", 0.419, 0.0657, 0.9222], ["Zn", 0.3648, 0.8278, 0.6323], ["O", 0.9928, 0.998, 0.9643], ["Zn", 0.2472, 0.6722, 0.732], ["Zn", 0.3479, 0.178, 0.8719], ["O", 0.9878, 0.5004, 0.6118], ["O", 0.5238, 0.5174, 0.6126], ["O", 0.1358, 0.3237, 0.9664]]}, "structure_after_r2scan": {"lattice_angstrom": [[9.228, 5.328, 0.0], [-9.228, 5.328, 0.0], [0.0, 0.0, 47.413]], "sites_fractional": [["Si", 0.0, 0.4989, 0.5776], ["Si", 0.1671, 0.8305, 0.5781], ["Si", 0.0016, 0.0072, 0.579], ["Si", 0.1673, 0.3323, 0.5784], ["Si", 0.3323, 0.6658, 0.5789], ["Si", 0.3348, 0.1646, 0.5789], ["Si", 0.5012, 0.5028, 0.5778], ["Si", 0.6678, 0.8343, 0.5791], ["Si", 0.5016, 0.0001, 0.5767], ["Si", 0.6678, 0.3411, 0.5776], ["Si", 0.834, 0.6688, 0.5759], ["Si", 0.8311, 0.1673, 0.5781], ["C", 0.1659, 0.6657, 0.5645], ["C", 0.3329, 0.9984, 0.5648], ["C", 0.1693, 0.1674, 0.5651], ["C", 0.3334, 0.4995, 0.5657], ["C", 0.5007, 0.8331, 0.5647], ["C", 0.4989, 0.3341, 0.5651], ["C", 0.6669, 0.6682, 0.5642], ["C", 0.8344, 0.0019, 0.5651], ["C", 0.6663, 0.172, 0.5651], ["C", 0.8345, 0.502, 0.5639], ["C", 0.0016, 0.838, 0.5662], ["C", 0.0007, 0.3325, 0.565], ["Si", 0.1668, 0.6666, 0.525], ["Si", 0.333, 0.9993, 0.525], ["Si", 0.1671, 0.1667, 0.5252], ["Si", 0.3333, 0.4998, 0.5254], ["Si", 0.4999, 0.8329, 0.5252], ["Si", 0.4995, 0.3331, 0.5251], ["Si", 0.6663, 0.6671, 0.5248], ["Si", 0.8337, 0.0003, 0.5253], ["Si", 0.6666, 0.1681, 0.525], ["Si", 0.8332, 0.4997, 0.5245], ["Si", 0.0004, 0.8347, 0.5253], ["Si", 0.0003, 0.333, 0.5252], ["C", 0.1667, 0.5, 0.5117], ["C", 0.3333, 0.8333, 0.5117], ["C", 0.1667, 1.0, 0.5117], ["C", 0.3333, 0.3333, 0.5117], ["C", 0.5, 0.6667, 0.5117], ["C", 0.5, 0.1667, 0.5117], ["C", 0.6667, 0.5, 0.5117], ["C", 0.8333, 0.8333, 0.5117], ["C", 0.6667, 1.0, 0.5117], ["C", 0.8333, 0.3333, 0.5117], ["C", 0.0, 0.6667, 0.5117], ["C", 0.0, 0.1667, 0.5117], ["Si", 0.1667, 0.5, 0.4718], ["Si", 0.3333, 0.8333, 0.4718], ["Si", 0.1667, 1.0, 0.4718], ["Si", 0.3333, 0.3333, 0.4718], ["Si", 0.5, 0.6667, 0.4718], ["Si", 0.5, 0.1667, 0.4718], ["Si", 0.6667, 0.5, 0.4718], ["Si", 0.8333, 0.8333, 0.4718], ["Si", 0.6667, 1.0, 0.4718], ["Si", 0.8333, 0.3333, 0.4718], ["Si", 0.0, 0.6667, 0.4718], ["Si", 0.0, 0.1667, 0.4718], ["C", 0.1667, 0.6667, 0.4585], ["C", 0.3333, 0.0, 0.4585], ["C", 0.1667, 0.1667, 0.4585], ["C", 0.3333, 0.5, 0.4585], ["C", 0.5, 0.8333, 0.4585], ["C", 0.5, 0.3333, 0.4585], ["C", 0.6667, 0.6667, 0.4585], ["C", 0.8333, 0.0, 0.4585], ["C", 0.6667, 0.1667, 0.4585], ["C", 0.8333, 0.5, 0.4585], ["C", 0.0, 0.8333, 0.4585], ["C", 0.0, 0.3333, 0.4585], ["Si", 0.1667, 0.6667, 0.4187], ["Si", 0.3333, 0.0, 0.4187], ["Si", 0.1667, 0.1667, 0.4187], ["Si", 0.3333, 0.5, 0.4187], ["Si", 0.5, 0.8333, 0.4187], ["Si", 0.5, 0.3333, 0.4187], ["Si", 0.6667, 0.6667, 0.4187], ["Si", 0.8333, 0.0, 0.4187], ["Si", 0.6667, 0.1667, 0.4187], ["Si", 0.8333, 0.5, 0.4187], ["Si", 0.0, 0.8333, 0.4187], ["Si", 0.0, 0.3333, 0.4187], ["C", 1.0, 0.5, 0.4055], ["C", 0.1667, 0.8333, 0.4055], ["C", 0.0, 0.0, 0.4055], ["C", 0.1667, 0.3333, 0.4055], ["C", 0.3333, 0.6667, 0.4055], ["C", 0.3333, 0.1667, 0.4055], ["C", 0.5, 0.5, 0.4055], ["C", 0.6667, 0.8333, 0.4055], ["C", 0.5, 1.0, 0.4055], ["C", 0.6667, 0.3333, 0.4055], ["C", 0.8333, 0.6667, 0.4055], ["C", 0.8333, 0.1667, 0.4055], ["Si", 1.0, 0.5, 0.3656], ["Si", 0.1667, 0.8333, 0.3656], ["Si", 0.0, 0.0, 0.3656], ["Si", 0.1667, 0.3333, 0.3656], ["Si", 0.3333, 0.6667, 0.3656], ["Si", 0.3333, 0.1667, 0.3656], ["Si", 0.5, 0.5, 0.3656], ["Si", 0.6667, 0.8333, 0.3656], ["Si", 0.5, 1.0, 0.3656], ["Si", 0.6667, 0.3333, 0.3656], ["Si", 0.8333, 0.6667, 0.3656], ["Si", 0.8333, 0.1667, 0.3656], ["C", 0.1667, 0.6667, 0.3523], ["C", 0.3333, 0.0, 0.3523], ["C", 0.1667, 0.1667, 0.3523], ["C", 0.3333, 0.5, 0.3523], ["C", 0.5, 0.8333, 0.3523], ["C", 0.5, 0.3333, 0.3523], ["C", 0.6667, 0.6667, 0.3523], ["C", 0.8333, 0.0, 0.3523], ["C", 0.6667, 0.1667, 0.3523], ["C", 0.8333, 0.5, 0.3523], ["C", 0.0, 0.8333, 0.3523], ["C", 0.0, 0.3333, 0.3523], ["H", 0.1667, 0.6667, 0.3297], ["H", 0.3333, 0.0, 0.3297], ["H", 0.1667, 0.1667, 0.3297], ["H", 0.3333, 0.5, 0.3297], ["H", 0.5, 0.8333, 0.3297], ["H", 0.5, 0.3333, 0.3297], ["H", 0.6667, 0.6667, 0.3297], ["H", 0.8333, 0.0, 0.3297], ["H", 0.6667, 0.1667, 0.3297], ["H", 0.8333, 0.5, 0.3297], ["H", 0.0, 0.8333, 0.3297], ["H", 0.0, 0.3333, 0.3297], ["Si", 0.0016, 0.4996, 1.0], ["Si", 0.1689, 0.8318, 0.9988], ["Si", 0.9974, 0.9972, 0.9986], ["Si", 0.164, 0.3298, 0.0016], ["Si", 0.332, 0.6626, 0.9994], ["Si", 0.3335, 0.1647, 0.9992], ["Si", 0.4995, 0.4986, 0.0016], ["Si", 0.6629, 0.8313, 0.0012], ["Si", 0.5016, 0.9951, 0.0011], ["Si", 0.6647, 0.3335, 0.9971], ["Si", 0.8307, 0.6672, 0.0008], ["Si", 0.8321, 0.1677, 0.001], ["C", 0.1658, 0.6652, 0.013], ["C", 0.3343, 0.9992, 0.0127], ["C", 0.1657, 0.1632, 0.0125], ["C", 0.3315, 0.496, 0.0132], ["C", 0.4979, 0.829, 0.0143], ["C", 0.4996, 0.3313, 0.0125], ["C", 0.6656, 0.6661, 0.0148], ["C", 0.832, 0.9998, 0.0125], ["C", 0.666, 0.1684, 0.0126], ["C", 0.8323, 0.4991, 0.0114], ["C", 0.0005, 0.8325, 0.0122], ["C", 0.9992, 0.3329, 0.0144], ["Si", 0.1664, 0.6665, 0.0528], ["Si", 0.3333, 0.9998, 0.0527], ["Si", 0.1665, 0.1657, 0.0528], ["Si", 0.333, 0.4994, 0.0532], ["Si", 0.4993, 0.8321, 0.0535], ["Si", 0.5001, 0.3325, 0.0528], ["Si", 0.6664, 0.6667, 0.0538], ["Si", 0.8331, 1.0, 0.0529], ["Si", 0.6665, 0.1676, 0.0528], ["Si", 0.8329, 0.4995, 0.0525], ["Si", 0.0003, 0.8333, 0.0526], ["Si", 0.9999, 0.3335, 0.0536], ["C", 0.1667, 0.5, 0.0663], ["C", 0.3333, 0.8333, 0.0663], ["C", 0.1667, 1.0, 0.0663], ["C", 0.3333, 0.3333, 0.0663], ["C", 0.5, 0.6667, 0.0663], ["C", 0.5, 0.1667, 0.0663], ["C", 0.6667, 0.5, 0.0663], ["C", 0.8333, 0.8333, 0.0663], ["C", 0.6667, 1.0, 0.0663], ["C", 0.8333, 0.3333, 0.0663], ["C", 0.0, 0.6667, 0.0663], ["C", 0.0, 0.1667, 0.0663], ["Si", 0.1667, 0.5, 0.1062], ["Si", 0.3333, 0.8333, 0.1062], ["Si", 0.1667, 1.0, 0.1062], ["Si", 0.3333, 0.3333, 0.1062], ["Si", 0.5, 0.6667, 0.1062], ["Si", 0.5, 0.1667, 0.1062], ["Si", 0.6667, 0.5, 0.1062], ["Si", 0.8333, 0.8333, 0.1062], ["Si", 0.6667, 1.0, 0.1062], ["Si", 0.8333, 0.3333, 0.1062], ["Si", 0.0, 0.6667, 0.1062], ["Si", 0.0, 0.1667, 0.1062], ["C", 0.1667, 0.6667, 0.1195], ["C", 0.3333, 0.0, 0.1195], ["C", 0.1667, 0.1667, 0.1195], ["C", 0.3333, 0.5, 0.1195], ["C", 0.5, 0.8333, 0.1195], ["C", 0.5, 0.3333, 0.1195], ["C", 0.6667, 0.6667, 0.1195], ["C", 0.8333, 0.0, 0.1195], ["C", 0.6667, 0.1667, 0.1195], ["C", 0.8333, 0.5, 0.1195], ["C", 0.0, 0.8333, 0.1195], ["C", 0.0, 0.3333, 0.1195], ["Si", 0.1667, 0.6667, 0.1593], ["Si", 0.3333, 0.0, 0.1593], ["Si", 0.1667, 0.1667, 0.1593], ["Si", 0.3333, 0.5, 0.1593], ["Si", 0.5, 0.8333, 0.1593], ["Si", 0.5, 0.3333, 0.1593], ["Si", 0.6667, 0.6667, 0.1593], ["Si", 0.8333, 0.0, 0.1593], ["Si", 0.6667, 0.1667, 0.1593], ["Si", 0.8333, 0.5, 0.1593], ["Si", 0.0, 0.8333, 0.1593], ["Si", 0.0, 0.3333, 0.1593], ["C", 1.0, 0.5, 0.1725], ["C", 0.1667, 0.8333, 0.1725], ["C", 0.0, 0.0, 0.1725], ["C", 0.1667, 0.3333, 0.1725], ["C", 0.3333, 0.6667, 0.1725], ["C", 0.3333, 0.1667, 0.1725], ["C", 0.5, 0.5, 0.1725], ["C", 0.6667, 0.8333, 0.1725], ["C", 0.5, 1.0, 0.1725], ["C", 0.6667, 0.3333, 0.1725], ["C", 0.8333, 0.6667, 0.1725], ["C", 0.8333, 0.1667, 0.1725], ["Si", 1.0, 0.5, 0.2124], ["Si", 0.1667, 0.8333, 0.2124], ["Si", 0.0, 0.0, 0.2124], ["Si", 0.1667, 0.3333, 0.2124], ["Si", 0.3333, 0.6667, 0.2124], ["Si", 0.3333, 0.1667, 0.2124], ["Si", 0.5, 0.5, 0.2124], ["Si", 0.6667, 0.8333, 0.2124], ["Si", 0.5, 1.0, 0.2124], ["Si", 0.6667, 0.3333, 0.2124], ["Si", 0.8333, 0.6667, 0.2124], ["Si", 0.8333, 0.1667, 0.2124], ["C", 0.1667, 0.6667, 0.2257], ["C", 0.3333, 0.0, 0.2257], ["C", 0.1667, 0.1667, 0.2257], ["C", 0.3333, 0.5, 0.2257], ["C", 0.5, 0.8333, 0.2257], ["C", 0.5, 0.3333, 0.2257], ["C", 0.6667, 0.6667, 0.2257], ["C", 0.8333, 0.0, 0.2257], ["C", 0.6667, 0.1667, 0.2257], ["C", 0.8333, 0.5, 0.2257], ["C", 0.0, 0.8333, 0.2257], ["C", 0.0, 0.3333, 0.2257], ["H", 0.1667, 0.6667, 0.2483], ["H", 0.3333, 0.0, 0.2483], ["H", 0.1667, 0.1667, 0.2483], ["H", 0.3333, 0.5, 0.2483], ["H", 0.5, 0.8333, 0.2483], ["H", 0.5, 0.3333, 0.2483], ["H", 0.6667, 0.6667, 0.2483], ["H", 0.8333, 0.0, 0.2483], ["H", 0.6667, 0.1667, 0.2483], ["H", 0.8333, 0.5, 0.2483], ["H", 0.0, 0.8333, 0.2483], ["H", 0.0, 0.3333, 0.2483], ["Zn", 0.1323, 0.5744, 0.8409], ["O", 0.3029, 0.3504, 0.7594], ["O", 0.25, 0.3675, 0.8134], ["O", 0.7708, 0.0994, 0.6976], ["Zn", 0.1698, 0.976, 0.6381], ["O", 0.9942, 0.8001, 0.659], ["Si", 0.3701, 0.4225, 0.7286], ["O", 0.0528, 0.8319, 0.7532], ["O", 0.3594, 0.02, 0.7535], ["O", 0.6599, 0.8117, 0.9663], ["Si", 0.6761, 0.5868, 0.7911], ["Zn", 0.1816, 0.9892, 0.78], ["Zn", 0.6869, 0.4763, 0.7027], ["O", 0.8233, 0.653, 0.6109], ["Zn", 0.6075, 0.4353, 0.9234], ["O", 0.0025, 0.4773, 0.9649], ["O", 0.3251, 0.6585, 0.6126], ["O", 0.6386, 0.642, 0.9212], ["Zn", 0.0967, 0.9745, 0.8458], ["Si", 0.3468, 0.3345, 0.7914], ["O", 0.7356, 0.4645, 0.8896], ["O", 0.2634, 0.9714, 0.8656], ["O", 0.1633, 0.3171, 0.6132], ["O", 0.828, 0.6777, 0.705], ["O", 0.1779, 0.8342, 0.9644], ["O", 0.413, 0.7912, 0.9088], ["Zn", 0.9808, 0.364, 0.8846], ["O", 0.9762, 0.202, 0.8332], ["Si", 0.3323, 0.1367, 0.9307], ["O", 0.0139, 0.5171, 0.8044], ["Zn", 0.1847, 0.8924, 0.7218], ["O", 0.0101, 0.2923, 0.9212], ["Si", 0.8374, 0.741, 0.6727], ["O", 0.1068, 0.8723, 0.8131], ["O", 0.4413, 0.9841, 0.8032], ["Zn", 0.0698, 0.1485, 0.9357], ["O", 0.414, 0.5933, 0.7291], ["O", 0.6731, 0.2053, 0.6574], ["O", 0.7973, 0.8717, 0.674], ["O", 0.8469, 0.1916, 0.9658], ["O", 0.4179, 0.2866, 0.9119], ["Si", 0.7066, 0.3343, 0.865], ["O", 0.6594, 0.3321, 0.9616], ["O", 0.3303, 0.1774, 0.7972], ["O", 0.7068, 0.6801, 0.8196], ["O", 0.8882, 0.9329, 0.8411], ["O", 0.0051, 0.0781, 0.7053], ["Zn", 0.8644, 0.7913, 0.7416], ["O", 0.5173, 0.0777, 0.7021], ["Si", 0.4134, 0.9287, 0.6825], ["Si", 0.9971, 0.3321, 0.9534], ["Si", 0.8325, 0.9893, 0.6997], ["O", 0.704, 0.5787, 0.6586], ["O", 0.9507, 0.4984, 0.6654], ["Si", 0.1675, 0.1668, 0.6934], ["O", 0.8745, 0.0397, 0.7881], ["O", 0.871, 0.7178, 0.865], ["Zn", 0.9705, 0.4972, 0.7028], ["O", 0.7414, 0.3315, 0.7093], ["Si", 0.6863, 0.1858, 0.6906], ["O", 0.9517, 0.6994, 0.9163], ["Si", 0.0739, 0.1833, 0.6348], ["Zn", 0.5271, 0.8378, 0.8403], ["Zn", 0.5202, 0.1895, 0.812], ["Si", 0.4129, 0.9212, 0.7708], ["Zn", 0.5955, 0.1478, 0.9446], ["O", 0.5647, 0.9363, 0.7598], ["O", 0.7967, 0.5369, 0.7868], ["Si", 0.7671, 0.7628, 0.8489], ["O", 0.337, 0.1715, 0.9644], ["Zn", 0.5835, 0.7715, 0.7451], ["O", 0.2476, 0.335, 0.7045], ["Si", 0.8371, 0.4306, 0.8053], ["Zn", 0.5356, 0.7212, 0.9014], ["Zn", 0.7275, 0.0892, 0.7804], ["Zn", 0.0668, 0.657, 0.7707], ["Zn", 0.3323, 0.8689, 0.8856], ["O", 0.6648, 0.3711, 0.6141], ["O", 0.5191, 0.4443, 0.7962], ["O", 0.9739, 0.2086, 0.6559], ["O", 0.6736, 0.8344, 0.6128], ["Zn", 0.9006, 0.331, 0.6402], ["O", 0.503, 0.3881, 0.7228], ["O", 0.249, 0.0884, 0.7076], ["O", 0.2873, 0.7532, 0.7692], ["O", 0.1769, 0.1552, 0.6588], ["Zn", 0.0175, 0.6486, 0.6369], ["O", 0.7266, 0.2648, 0.794], ["Si", 0.659, 0.6686, 0.9548], ["O", 0.8084, 0.6738, 0.966], ["O", 0.6819, 0.6774, 0.7639], ["Zn", 0.5036, 0.1604, 0.6332], ["O", 0.0146, 0.5698, 0.8752], ["O", 0.327, 0.7493, 0.8461], ["O", 0.6901, 0.0023, 0.8273], ["O", 0.3391, 0.1535, 0.6134], ["O", 0.5401, 0.2434, 0.8534], ["O", 0.1656, 0.8222, 0.6131], ["O", 0.5163, 0.9827, 0.9674], ["O", 0.5084, 0.0031, 0.6115], ["Zn", 0.6739, 0.9854, 0.6338], ["Zn", 0.2721, 0.8766, 0.8281], ["Si", 0.6742, 0.5265, 0.6251], ["O", 0.1651, 0.0545, 0.9198], ["Zn", 0.0343, 0.8521, 0.9416], ["O", 0.6292, 0.7559, 0.8649], ["O", 0.5232, 0.5171, 0.967], ["O", 0.2949, 0.8123, 0.7048], ["O", 0.1915, 0.1848, 0.8564], ["O", 0.0614, 0.5519, 0.7365], ["Zn", 0.3511, 0.8196, 0.946], ["Si", 0.856, 0.0441, 0.8215], ["Si", 0.1475, 0.294, 0.8412], ["O", 0.7681, 0.8943, 0.728], ["O", 0.3357, 0.9755, 0.6586], ["O", 0.154, 0.4214, 0.8608], ["O", 0.8185, 0.1626, 0.6121], ["O", 0.7749, 0.2468, 0.879], ["O", 0.3318, 0.6564, 0.9659], ["O", 0.5117, 0.8802, 0.6653], ["Si", 0.9039, 0.6199, 0.8873], ["O", 0.0194, 0.0331, 0.6148], ["O", 0.7906, 0.433, 0.8377], ["Zn", 0.4398, 0.1801, 0.7259], ["O", 0.415, 0.0485, 0.9225], ["Zn", 0.3609, 0.8241, 0.631], ["O", 0.9927, 0.9907, 0.964], ["Zn", 0.2645, 0.6486, 0.7306], ["Zn", 0.359, 0.1837, 0.8734], ["O", 0.9882, 0.4922, 0.6115], ["O", 0.5264, 0.5111, 0.6127], ["O", 0.1351, 0.3178, 0.9666]]}, "definitions": "The barrier for holes is the channel's valence edge less the insulator's, and that for electrons is the insulator's conduction edge less the channel's. By our own rule, the glass's valence edge passes over one filled level for every 20 anions, which in oxides usually puts it 0.2 to 0.7 eV under the highest, and with nitrogen can put it further. Its conduction edge passes over up to as many empty levels that are spread over fewer than ten atoms.", "run_times": ["r²SCAN and HSE06 on the channel's crystal (8 atoms): 8 s on 16 vCPUs (Intel Xeon).", "melt, quench and vibrations of the glass with PET-MAD, 6 runs (127 atoms): 2,845 to 3,026 s each on 4 vCPUs (AMD EPYC).", "r²SCAN relaxation of the glass in the DFT code, 6 runs (127 atoms): 466 to 552 s each on 16 vCPUs (AMD EPYC, Intel Xeon).", "levels of the glass in the DFT code, once with HSE06 and twice with dielectric-dependent PBE0, 6 runs (127 atoms): 373 to 699 s each on 16 vCPUs (AMD EPYC).", "melt and quench of the insulator on the channel with PET-MAD, 10 runs (300 atoms): 920 to 1,855 s each on 16 vCPUs (AMD EPYC, Intel Xeon).", "r²SCAN relaxation of the stack in the DFT code, 10 runs (396 atoms): 322 to 882 s each on 16 vCPUs (Intel Xeon)."]}